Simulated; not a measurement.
{"formula": "Rh2TiSb", "space_group": "I4/mmm", "property": "Mössbauer parameters", "of": {"nucleus": "121Sb"}, "method": {"name": "r²SCAN", "program": "dft", "known_error": "In our tests its isomer shifts missed 16 measured ones by 0.5 mm/s on average, and its quadrupole couplings missed 83 measured ones of various elements, three of them Sb's, by 10% in the median."}, "notes": ["The parameters are for atoms at rest. Velocities are for the γ ray of 37.13 keV. The coupling is eQVzz, for the ground level's tabulated quadrupole moment Q of −543 mb (Stone, IAEA, INDC(NDS)-0833, 2021).", "The hyperfine field rests on the calculated magnetic order, leaves out its orbital and dipolar parts, and isn't given as a value. At Sb in Pd₂MnSb it was 15% too large (Phys. Rev. C 13, OSTI 7362589).", "The isomer shift is against InSb, from the density at the nucleus by a straight line that is fitted to the measured shifts of 16 sites. In our tests that line put InSb itself at +0.47 mm/s, and not at zero. How well it ranks similar crystals hasn't been tested.", "Spin–orbit coupling is left out, which can move the gradients at and beside Sb. In our tests it moved some heavy elements' by next to nothing, and Bi's in Bi₂Se₃ by over half.", "The gradients are those of the magnetic state, whose order, uneven filling of the orbitals or slight distortion can give a site a gradient or an asymmetry that the structure's symmetry forbids."], "caution": "The crystal's structure or ground state is in some doubt; see the notes after the results.", "structure": {"cell": {"a": 4.04, "c": 7.632}, "sites": [["Rh", "4d", 0, 0.5, 0.25], ["Ti", "2a", 0, 0, 0], ["Sb", "2b", 0, 0, 0.5]], "relaxed_in": "r²SCAN", "starting_structure": "a calculated one from the Alexandria database"}, "values": {"sites": {"Sb": {"isomer_shift_mm_per_s": 3.18, "quadrupole_coupling_mm_per_s": -4.95, "Vzz_1e21_V_per_m2": 11.3, "asymmetry": 0.04, "Vzz_axis": "along c", "contact_hyperfine_field_T": null}}}, "ground_state": {"method": "r²SCAN", "program": "dft", "energy_above_hull_meV_per_atom": 122, "magnetic_order": "antiferromagnetic", "kind_of_order_is_decided_in_this_method": false}, "notes_on_the_results": {"notes": ["At Sb the calculation gives a contact hyperfine field of zero.", "By Löwdin's projections, Sb's valence shell holds 1.47 s and 3.56 p electrons, of which the p orbital along the axis of Vzz holds 1.14 electrons, and the two across it 1.21 each on average. These counts move charge from anions to cations, so they compare only between sites with like neighbours, and to about 0.03 electron. In our tests an imbalance of under 0.2 electron followed the gradient poorly. In a few test crystals an s electron was worth about −19 mm/s of shift, and a p electron +1.", "The remaining notes are on the crystal's structure and ground state.", "The magnetic order is undecided, since the lowest states are too close to rank with confidence. Only some starts reach its moments, and DFT often gives such a metal moments that the real one lacks, so this one's may not be real."]}, "run_times": {"this_property": ["r²SCAN single point with electric field gradients, 2 runs (8 atoms, spin-polarised): 2.2 min (3,200 k-points) and 2.3 min (1,728 k-points) on 16 vCPUs (Intel Xeon).", "r²SCAN single point (8 atoms, 1,728 k-points, spin-polarised): 97 s on 16 vCPUs (Intel Xeon).", "Together these used 98 vCPU-minutes."]}}